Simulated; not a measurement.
{"formula": "Tb3Ru4Si12", "space_group": "Cmce", "property": "Bader charges", "method": {"name": "r²SCAN, with Bader's analysis of the density", "program": "our DFT code", "known_error": "In our tests on ten compounds of lanthanides with 4f in the core, our DFT code's charge on the lanthanide was 0.03 to 0.08 e higher than VASP's, and no other element's differed by more."}, "notes": ["Sites are numbered by element in the order of the structure's list, and are given only where an element's atoms differ by 0.05 e or more.", "A Bader charge is not an oxidation state: in a salt it's usually smaller, and in an alloy it also counts how the atoms share the space.", "Our own script averages the atoms' charges, and gives any maximum of the density on a bond between two like atoms of a non-metal or metalloid to those atoms.", "Electrons between the atoms, as in an electride, count as an atom's unless the density has a maximum there.", "The remaining notes are on the crystal's structure and ground state.", "Tb is calculated as trivalent, with its 4f electrons held in the core, so their moment and levels are left out. Its PAW file is pslibrary's, regenerated with an added f projector that was set by agreement with VASP."], "structure": {"cell": {"a": 18.461, "b": 8.114, "c": 8.118}, "sites": [["Tb", "4a", 0, 0, 0], ["Tb", "8e", 0.25, 0.2468, 0.25], ["Ru", "8d", 0.1688, 0, 0], ["Ru", "8f", 0, 0.1269, 0.6271], ["Si", "8d", 0.2945, 0, 0], ["Si", "8f", 0, 0.166, 0.3342], ["Si", "16g", 0.1171, 0.0043, 0.7271], ["Si", "16g", 0.1171, 0.2272, 0.5054]], "relaxed_in": "r²SCAN", "starting_structure": "a calculated one from the Materials Project"}, "values": {"mean_charges_e": {"Tb": 1.62, "Ru": -1.1, "Si": -0.04}, "charges_of_unlike_sites_e": {"Ru1": -1.27, "Ru2": -0.92, "Si1": -0.44, "Si2": 0.26, "Si3": -0.02, "Si4": -0.01}, "mean_basin_volumes_Å3": {"Tb": 15.7, "Ru": 18.8, "Si": 15.2}}, "ground_state": {"method": "r²SCAN", "program": "our DFT code", "energy_above_hull_meV_per_atom": 3, "magnetic_order_without_4f_moments": "none"}, "run_times": {"this_property": ["Our DFT code, r²SCAN single point with Bader charges (38 atoms, 144 k-points): 62 s on 16 vCPUs (AMD EPYC)."]}}